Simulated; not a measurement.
{"formula": "CoCrTeO6", "space_group": "P-31c", "property": "magnetic ground state among collinear orders", "method": {"name": "r²SCAN+U (U = 2.3 eV on Co and 1 eV on Cr)", "program": "dft", "known_error": "On oxides and halides with a U in our tests, it told rightly whether a magnet has a net moment or is an antiferromagnet in 158 of 184, missed measured ordered moments by 0.3 μB on average, and gave an order to 10 of 11 that really have none. Its competing phases and elements may have used one too. Put on one zero, their energies agreed within 0.13 meV per atom in nine of ten, but about one magnetic run in fifty ended in another state."}, "notes": ["The moments are spins alone, and a site's is that within a sphere whose radius is about 0.4 of its atom's shortest bond.", "The values with spin–orbit coupling rest on a further run, with no atom moved and the spins started along c. All the others leave it out."], "caution": "Some of these results are doubtful; see the notes after them.", "values": {"magnetic_order": "ferrimagnetic", "kind_of_order_is_decided_in_this_method": true, "net_moment_μB_per_formula_unit": 1.0, "magnetisation_T": 0.12, "site_moments_μB": {"Co": 2.7, "Cr": -1.91, "O": 0.08}, "spin_polarisation_at_fermi_level_percent": -100, "whole_band_gap_of_the_insulating_spin_eV": 2.69, "with_spin_orbit": {"sizes_of_spin_moments_μB": {"Co": 2.7, "Cr": 1.92}, "net_spin_moment_μB_per_formula_unit": 1.0}, "without_it_on_the_same_k_points": {"sizes_of_spin_moments_μB": {"Co": 2.71, "Cr": 1.92}, "net_spin_moment_μB_per_formula_unit": 1.0}, "list_of_orders": [{"order": "the ground state's order (spins opposed in all of the Co–Cr pairs at 3.65 Å and none of the Cr–Cr pairs at 5.30 Å)", "energy_meV_per_magnetic_atom": -29}, {"order": "spins opposed in half of the Co–Cr pairs at 3.65 Å and none of the Cr–Cr pairs at 5.30 Å", "energy_meV_per_magnetic_atom": -16.5}, {"order": "spins opposed in 2/3 of the Co–Cr pairs at 3.65 Å and 2/3 of the Cr–Cr pairs at 5.30 Å", "energy_meV_per_magnetic_atom": -15.1}, {"order": "parallel spins", "energy_meV_per_magnetic_atom": 0}]}, "structure": {"cell": {"a": 5.023, "c": 8.816}, "sites": [["Co", "2b", 0, 0, 0], ["Cr", "2c", "1/3", "2/3", 0.25], ["Te", "2d", "2/3", "1/3", 0.25], ["O", "12i", -0.001, 0.352, 0.633]], "relaxed_in": "r²SCAN+U (U = 2.3 eV on Co and 1 eV on Cr)", "starting_structure": "a calculated one from the Alexandria database"}, "ground_state": {"method": "r²SCAN+U", "program": "dft", "energy_above_hull_meV_per_atom": 72}, "notes_on_the_results": {"notes": ["By their coarse meshes of k-points, the list's energies can be several meV off.", "The polarisation is averaged over about 0.1 eV, and is negative since it favours the minority spin.", "Spins are opposed in all of the Co–Cr pairs at 3.64 Å and in none of the Co–Co pairs at 4.41 Å.", "This is the lowest state found from 15 collinear starts. The list's distances and energies, per Co or Cr atom, are from rougher runs with fewer k-points, on the structure relaxed from parallel spins. With the two compared states relaxed and with the full k-points, this state lies 33 meV per Co or Cr atom below parallel spins. The list leaves out further states, from −11.3 up.", "The Co and Cr ions lie on a symmetry axis and, by a rough count from the net moment, may have their d level partly filled, and no run started from a Jahn–Teller distortion that alternates from ion to ion. So r²SCAN+U could have missed a gap that needs such a distortion, or an order of the orbitals or charges.", "The electrons with a U may settle in several states, and this is the lowest that a search found in this cell.", "It is a half-metal, with its gap in the majority spin.", "The crystal comes out as a metal with its U, which suits insulators: a U favours moments, and an order of charges or orbitals that would open a gap can be missed."]}}